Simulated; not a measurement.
{"formula": "La8Ge3Se4S", "space_group": "R-3m", "property": "optical response and colour of a metal", "method": {"name": "r²SCAN+rVV10", "program": "dft", "known_error": "In our tests on 21 metals, its reflectance near 633 nm missed the measured one by 4 percentage points in the median, but by 19 to 28 in copper, TiN and AuAl₂, and in an earlier test by 38 in VN."}, "notes": ["The spectrum is that of independent particles, without local fields or spin–orbit coupling. The free electrons' damping isn't calculated, but taken as 0.1 eV. The transitions between bands are smeared by 0.1 eV, and their lifetimes, which would smooth peaks and dips, are left out.", "A reflectance is a flat surface's at normal incidence, and the colour is that of its mirror reflection in daylight. They and ε are means over polarisations. The film is free-standing and has that mean ε, and the sunlight is AM1.5G. The sphere is far smaller than the wavelength, and a value for a range is a mean over photon energy.", "r²SCAN+rVV10 misplaces the f levels of La, so the transitions from or to them are unreliable.", "The lowest plasmon is taken as the first energy at which ε₁ rises through zero with an ε₂ under 2, or under 5 if that zero is sharp. The strongest peak of energy loss can lie far higher. Over 8 eV ε₁ often grazes zero, so the plasmon can be many eV wide, and another zero could have counted. Its energy hasn't been tested against measurement."], "structure": {"cell": {"a": 8.679, "c": 21.319}, "sites": [["La", "6c", 0, 0, 0.2473], ["La", "18h", 0.1658, 0.8342, 0.087], ["Ge", "9d", 0.5, 0, 0.5], ["Se", "3a", 0, 0, 0], ["Se", "9e", 0.5, 0, 0], ["S", "3b", 0, 0, 0.5]], "relaxed_in": "r²SCAN+rVV10", "starting_structure": "a calculated one from the Alexandria database"}, "values": {"unscreened_plasma_energy_of_free_electrons_eV": 3.05, "polarisation_of_plasmon_and_onset": "none, as they are those of the mean ε", "lowest_plasmon_eV": 11.79, "interband_onset_eV": null, "reflectance_percent": {"450 nm": 30, "550 nm": 29, "633 nm": 31, "650 nm": 31}, "permittivity_at_633_nm": {"ε1": 4.9, "ε2": 7.4}, "interband_ε2": {"0.5 eV": 3.6, "0.75 eV": 2.8, "1 eV": 5.2, "1.25 eV": 8.3, "1.5 eV": 8.8, "2 eV": 7.2, "3 eV": 6.5, "5 eV": 7.1}, "colour_CIELAB": {"L*": 61, "a*": 2, "b*": -1, "C*": 2}, "sunlight_absorbed_by_an_opaque_piece_percent": 66, "daylight_through_a_10_nm_film_percent": 51, "width_of_hyperbolic_range_eV": 0.0, "absorption_of_a_small_sphere_in_water_um2_per_um3": {"400 to 700 nm": 15, "700 to 1350 nm": 8.1}, "mean_interband_ε2_from_800_to_2500_nm": 5.7}, "ground_state": {"method": "r²SCAN+rVV10", "program": "dft", "energy_above_hull_meV_per_atom": 6, "magnetic_order": "none"}, "notes_on_the_results": {"notes": ["The free electrons' plasma energy is 3.05 eV (3.1 across c and 3.0 along c). The mean ε₁ first rises through zero at 0.84 eV, but with an ε₂ of 5.1 that is too damped to count as a plasmon. The lowest zero that is sharp, or has little loss, is the plasmon at 11.79 eV. By axis, the lowest plasmons are: none under 8 eV (a zero at 0.83 eV is too damped) across c and 0.84 eV along c.", "Up to 8 eV, the mean ε₂ of the transitions between bands has local peaks of 8.9 at 1.4 eV and 8.7 at 5.5 eV. It is already over 1 at 0.3 eV, the lowest energy that is looked at, so no onset is given. A clear window, in which it stays under 1 just above the plasmon, is looked for only where the plasmon lies under 5 eV.", "At 633 nm, depending on the polarisation, it reflects 30% across c and 32% along c, a contrast of 2 points.", "Between 0.5 and 5 eV, a small sphere of it in water absorbs with its most prominent peak at 0.77 eV, where its cross-section for each volume is 18 μm² per μm³ and ε is −3.5 + 3.1i for the polarisation that absorbs most. By 5 eV that cross-section has risen further, to 38. The sphere's plasmon needs ε₁ near −3.5 and a small ε₂.", "From 6.52 eV to 6.93 eV, ε₁ is negative for one polarisation and positive for another. But to count as hyperbolic it has to be larger in size than ε₂ in both, and no such range is 0.05 eV wide. Within that stretch it comes nearest at 6.78 eV, where ε is −0.84 + 7.0i across c and 0.91 + 7.3i along c."]}, "run_times": {"this_property": ["r²SCAN+rVV10 single point with independent-particle optics (16 atoms, 5×5×5 k-mesh, 324 bands, k·p interpolation between the k-points): 71 s on 16 vCPUs (Intel Xeon)."]}}